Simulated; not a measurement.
{"formula": "YScIn2O6", "space_group": "R3", "property": "Seebeck coefficient against doping and temperature", "of": {"carriers": "electrons"}, "method": {"name": "Boltzmann equation at a constant relaxation time, on HSE06's bands with spin–orbit coupling, as our own script fitted them to its levels and r²SCAN's", "program": "The DFT code and BoltzTraP2 26.3.1", "known_error": "In our only tests with gaps over 1 eV in r²SCAN, on three oxides and TiCoSb, whose gaps reach 2.2 eV, it fell short of all 14 measured coefficients, typically by a third."}, "notes": ["BoltzTraP2 interpolated the bands from 269 k-points that symmetry leaves distinct, and misses further points near the edges by about 2 meV.", "Each mass is that of one parabolic band with as many electrons and the same conductivity or Seebeck coefficient.", "The values without an axis are for grains of all orientations side by side.", "While one sign of carrier conducts, the coefficient depends on how the relaxation time changes with energy, and not on its length. The second set of values has scattering in proportion to the density of states, which in doped crystals missed measurements by more, nearly always falling short, and sometimes had the wrong sign.", "The highest power factor is sought among the dopings of 10¹⁷ to 10²¹ per cm³ that give the coefficient the carriers' own sign, and leave the Fermi level within 0.5 eV of the gap.", "Doping only moves the Fermi level in the static crystal's bands, which is crude at 10²¹ per cm³. Phonon drag and polarons are left out, and whether the crystal can be so doped or so heated isn't calculated.", "The remaining notes are on the crystal's structure and ground state.", "The gap in r²SCAN is typically 20 to 30% too narrow, by our tests."], "caution": "Some of these results are doubtful; see the notes after them.", "values": {"net_doping_per_cm3": [1e+18, 1e+19, 1e+20, 1e+21], "seebeck_coefficient_microvolt_per_K": {"300 K": [-372, -184, -54, null], "600 K": [-462, -267, -102, null], "900 K": [-515, -319, -141, null]}, "seebeck_coefficient_with_scattering_by_density_of_states_microvolt_per_K": {"300 K": [-323, -144, -33, null], "600 K": [-413, -221, -68, null], "900 K": [-465, -270, -99, null]}, "seebeck_coefficient_by_axis_microvolt_per_K": {"a": {"300 K": [-372, -184, -54, null], "600 K": [-462, -268, -102, null], "900 K": [-515, -319, -141, null]}, "c": {"300 K": [-372, -184, -54, null], "600 K": [-462, -267, -102, null], "900 K": [-515, -319, -141, null]}}, "conductivity_over_relaxation_time_1e18_per_ohm_m_s": {"300 K": [0.071, 0.71, 6.7, null], "600 K": [0.069, 0.69, 6.6, null], "900 K": [0.067, 0.67, 6.4, null]}, "conductivity_over_relaxation_time_by_axis_1e18_per_ohm_m_s": {"a": {"300 K": [0.07, 0.69, 6.5, null], "600 K": [0.068, 0.67, 6.4, null], "900 K": [0.066, 0.65, 6.3, null]}, "c": {"300 K": [0.075, 0.75, 7.0, null], "600 K": [0.073, 0.72, 6.9, null], "900 K": [0.071, 0.7, 6.8, null]}}, "fermi_level_above_the_conduction_band_bottom_eV": {"300 K": [-0.04, 0.03, 0.19, null], "600 K": [-0.15, -0.02, 0.18, null], "900 K": [-0.27, -0.08, 0.16, null]}, "conductivity_mass_in_electron_masses": {"300 K": [0.39, 0.4, 0.42, null], "600 K": [0.41, 0.41, 0.43, null], "900 K": [0.42, 0.42, 0.44, null]}, "seebeck_mass_in_electron_masses": {"300 K": [0.39, 0.39, 0.39, null], "600 K": [0.39, 0.39, 0.4, null], "900 K": [0.4, 0.4, 0.4, null]}, "highest_power_factor_over_relaxation_time_1e10_W_per_m_K2_s": {"300 K": 2.6, "600 K": 7.1, "900 K": 13}, "doping_at_that_power_factor_per_cm3": {"300 K": 2e+19, "600 K": 6e+19, "900 K": 1e+20}, "seebeck_coefficient_at_that_power_factor_microvolt_per_K": {"300 K": -131, "600 K": -135, "900 K": -134}, "gap_of_these_bands_eV": 4.31}, "structure": {"cell": {"a": 5.528, "c": 14.673}, "sites": [["Y", "3a", 0, 0, 0], ["Sc", "3a", 0, 0, 0.493], ["In", "3a", 0, 0, 0.281], ["In", "3a", 0, 0, 0.7845], ["O", "9b", 0.0136, 0.7191, 0.391], ["O", "9b", 0.0309, 0.3575, 0.5541]], "relaxed_in": "r²SCAN", "starting_structure": "a calculated one from the Alexandria database"}, "ground_state": {"method": "r²SCAN", "program": "dft", "energy_above_hull_meV_per_atom": 58, "magnetic_order": "none"}, "notes_on_the_results": {"notes": ["The bands are r²SCAN's, corrected by a fit to HSE06's own levels at 54 k-points. Near the edges the fit misses a point that is left out of it by about 6 meV, on average.", "The bands have a gap of 4.31 eV, against a gap of 3.37 eV in r²SCAN with spin–orbit coupling.", "Within 0.3 eV of their bottom, the conduction bands have minima at Γ (one valley).", "A null Seebeck coefficient at one doping is where the Fermi level would lie over 0.5 eV beyond the gap, which wasn't calculated."]}, "run_times": {"this_property": ["r²SCAN+SOC single point with band energies, 4 runs (10 atoms, 4×4×4 k-mesh): from 9 s (bands at 28 k-points) to 49 s (bands at 163 k-points) on 16 vCPUs (Intel Xeon), summing to 99 s.", "r²SCAN+SOC single point with band energies (10 atoms, 4×4×4 k-mesh, bands at 6 k-points): 25 s on 4 vCPUs (Intel Xeon).", "Gaussian-process model of a hybrid's correction to the bands, 3 runs: 2 to 3 s each on 4 vCPUs (AMD EPYC), summing to 7 s.", "HSE06+SOC single point with band energies, 2 runs (10 atoms, 3×3×3 k-mesh, light settings): 2.8 min (bands at 20 k-points) and 3.0 min (bands at 28 k-points) on 16 vCPUs (Intel Xeon).", "BoltzTraP2, band interpolation and Boltzmann transport (10 atoms, 18 bands, 269 irreducible k-points): 16 s on 4 vCPUs (AMD EPYC).", "BoltzTraP2, band interpolation and search for valleys (10 atoms, 18 bands, 269 irreducible k-points): 6 s on 4 vCPUs (AMD EPYC).", "Together these used 2.0 vCPU-hours."]}}